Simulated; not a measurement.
{"formula": "TlAsS2", "space_group": "P2_1/c", "property": "relaxed structure and ground state", "method": {"name": "PBE0", "program": "dft", "in_general": "The crystal is relaxed with density functional theory in a plane-wave PAW code, using PBE0, a hybrid functional with a quarter of exact exchange, with spin. DFT starts from a learned potential's guess (PET-MAD or PET-OMat) where that lies near the starting structure, and from the starting structure too where the guess goes far. A few collinear magnetic orders are tried wherever a moment survives, and the relaxation keeps the starting symmetry unless such an order lowers it. All this is at 0 K, for perfectly ordered crystals, without zero-point energy, spin–orbit coupling, a Hubbard U or long-range dispersion forces. Here r²SCAN relaxes each crystal first and searches its magnetic orders. PBE0 then relaxes it again on a coarser k-mesh, and its energy is corrected to the usual mesh by the change that r²SCAN shows between the two. In HSE06, where we tested it, that leaves an error of about 2 meV per atom in an insulator, and up to 20 in a metal. Where both functionals give a crystal no moments and a gap of over 0.15 eV, and r²SCAN shows that the coarser mesh displaces its structure, that is corrected in the same way.", "caveats": ["Here k is in the reciprocal axes of the conventional cell. PBE0 is meant for wide gaps. In our tests, those that it put under 5 eV were 0.5 eV too wide on average, though ZnO's and AgCl's were a little too narrow.", "Spin–orbit coupling, which is left out, may narrow this gap. In our tests on 202 insulators with thallium, pooled over methods from PBE and r²SCAN to hybrids and G₀W₀, it took 0.15 eV off the gap in the median, and up to 1.0."]}, "values": {"volume_Å3_per_atom": 28.26, "density_g_per_cm3": 5.04, "formation_energy_eV_per_atom": -0.301, "band_gap_eV": 3.18, "least_direct_gap_eV": 3.18, "magnetic_order": "none"}, "structure": {"cell": {"a": 6.308, "b": 11.51, "c": 12.893, "beta": 104.96}, "sites": [["Tl", "4e", 0.1508, 0.1794, 0.0547], ["Tl", "4e", 0.2649, 0.5568, 0.889], ["As", "4e", 0.2348, 0.6662, 0.203], ["As", "4e", 0.4692, 0.0896, 0.8583], ["S", "4e", 0.1922, 0.5591, 0.6508], ["S", "4e", 0.2794, 0.0325, 0.6876], ["S", "4e", 0.2885, 0.6871, 0.3759], ["S", "4e", 0.4283, 0.2152, 0.3227]], "relaxed_in": "PBE0", "starting_structure": "a measured one from the Crystallography Open Database", "before_relaxation": {"space_group": "P2_1/c", "cell": {"a": 6.114, "b": 11.313, "c": 12.296, "beta": 104.21}, "sites": [["Tl", "4e", 0.1628, 0.1879, 0.0523], ["Tl", "4e", 0.2644, 0.5557, 0.8989], ["As", "4e", 0.227, 0.6649, 0.1948], ["As", "4e", 0.466, 0.0863, 0.8647], ["S", "4e", 0.188, 0.557, 0.651], ["S", "4e", 0.271, 0.039, 0.683], ["S", "4e", 0.285, 0.689, 0.378], ["S", "4e", 0.425, 0.212, 0.333]]}}, "measured": ["Measured at an unlisted temperature: a = 6.114 Å, b = 11.313 Å, c = 12.296 Å and β = 104.21° (Balić-Žunić et al., Neues Jahrbuch für Mineralogie, Abhandlungen 168, 213, 1995; COD 9011731). The relaxed volume is 9.7% larger. In the measured cell, the relaxed fractional coordinates put every atom within 0.14 Å of its measured place. One Tl atom's nearest Tl in the measured crystal lies at 3.54 Å, and in the relaxed one those two lie 3.78 Å apart. Either the calculation or the measurement may be at fault, since published coordinates are often much less sure than the cell."], "notes_on_the_results": {"notes": ["Relaxed TlAsS₂: space group P2_1/c, 32 atoms in the primitive cell, 28.26 Å³ per atom, 5.04 g/cm³", "Neighbours: Tl1 has 5 S at 2.99 to 3.47 Å [1 more S at 3.72 Å]. Tl2 has 5 S at 2.96 to 3.47 Å and 1 Tl at 3.78 Å [1 more S at 3.96 Å]. As1 and As2 have 3 S at 2.18 to 2.32 Å [AsS₃ trigonal pyramid]. S1 and S3 have 1 As at 2.18 to 2.20 Å and 3 Tl at 2.96 to 3.42 Å. S2 and S4 have 2 As at 2.29 to 2.32 Å (102 to 104° apart) and 2 Tl at 3.28 to 3.47 Å. The shortest Tl–As distance is 3.76 Å.", "DFT ends in this structure both from the starting structure and from a learned potential's guess. Those two relaxations were in r²SCAN, from whose result PBE0 went on.", "Formation energy: −0.301 eV per atom, from hcp Tl (space group P6_3/mmc), grey As (space group R-3m) and orthorhombic S₈ (space group Fddd).", "Magnetism: no moments.", "r²SCAN had relaxed the crystal to 27.13 Å³ per atom.", "Band gap (PBE0): 3.18 eV, direct, at a point near k = (0.44, 0.11, 0.21). The valence bands are as high at a point near k = (0.44, 0, −0.52), to within 0.01 eV. The conduction bands are as low at Γ, to within 0.01 eV. Spin–orbit coupling, which is left out, may narrow this gap. In our tests on 202 insulators with thallium, pooled over methods from PBE and r²SCAN to hybrids and G₀W₀, it took 0.15 eV off the gap in the median, and up to 1.0. On this structure r²SCAN's gap is 2.05 eV, and its least direct gap is 2.09 eV. Here k is in the reciprocal axes of the conventional cell. PBE0 is meant for wide gaps. In our tests, those that it put under 5 eV were 0.5 eV too wide on average, though ZnO's and AgCl's were a little too narrow."]}, "run_times": {"this_calculation": ["The learned potential PET-MAD, first guess at the structure, which DFT may not use (32 atoms): 12 s on 4 vCPUs (Intel Xeon).", "r²SCAN single point, 3 runs (32 atoms): from 22 s (54 k-points) to 34 s (12 k-points, spin-polarised) on 16 vCPUs (Intel Xeon), summing to 79 s.", "r²SCAN single point (32 atoms, 6 k-points): 18 s on 4 vCPUs (Intel Xeon).", "r²SCAN relaxation, 4 runs (32 atoms): from 20 s (8 k-points, 6 steps) to 43 s (12 k-points, 9 steps) on 16 vCPUs (Intel Xeon), summing to 2.0 min.", "PBE0 relaxation (32 atoms, 6 k-points, 8 steps): 92 s on 32 vCPUs (AMD EPYC).", "r²SCAN single point with band energies, 4 runs (32 atoms, 12 k-points): from 13 s (bands at 10 k-points) to 56 s (bands at 54 k-points) on 16 vCPUs, summing to 2.2 min.", "PBE0 single point with band energies (32 atoms, 8 k-points, bands at 6 k-points): 40 s on 32 vCPUs (AMD EPYC).", "Together these used 2.7 vCPU-hours."]}}